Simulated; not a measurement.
{"formula": "F", "space_group": "Cmce", "property": "effective masses", "method": {"name": "r²SCAN+rVV10 without spin–orbit coupling or phonons, as the bare bands' conductivity masses, averaged over each edge's carriers at 300 K", "program": "The DFT code and BoltzTraP2 26.3.1"}, "notes": ["A carrier's mass is the harmonic mean over directions.", "The distance to the next band is the least at one k-point, among the states within 0.1 eV of the edge.", "The remaining notes are on the crystal's structure and ground state.", "In a crystal of molecules, the gap in r²SCAN+rVV10 was typically 35 to 45% narrower than by G₀W₀ in our tests."], "caution": "Some of these results are doubtful; see the notes after them.", "values": {"electron_mass_mₑ": 2.9, "electron_masses_by_direction_mₑ": {"along c": 1.4, "along b": 5.8, "along a": 6.1}, "electron_density_of_states_mass_mₑ": 3.6, "effective_density_of_conduction_states_at_300_K_per_cm3": 1.7e+20, "conduction_bottom_at": "Γ", "distance_to_the_next_conduction_band_eV": 0.91, "hole_mass_mₑ": 14, "hole_masses_by_direction_mₑ": {"along a": 8.5, "along b": 12, "along c": 47}, "hole_density_of_states_mass_mₑ": 22, "effective_density_of_valence_states_at_300_K_per_cm3": 2.5e+21, "valence_top_at": "Γ", "distance_to_the_next_valence_band_eV": 0.0}, "structure": {"cell": {"a": 4.928, "b": 3.247, "c": 6.503}, "sites": [["F", "8f", 0, 0.0958, 0.0965]], "relaxed_in": "r²SCAN+rVV10", "starting_structure": "a calculated one from the Materials Project"}, "ground_state": {"method": "r²SCAN+rVV10", "program": "dft", "energy_above_hull_meV_per_atom": 0, "magnetic_order": "none"}, "notes_on_the_results": {"notes": ["The remaining notes are on the crystal's structure and ground state.", "The crystal's relaxation began in space group C2/c with 4 atoms in the primitive cell, and ended within 0.03 Å of the higher symmetry of space group Cmce."], "on_the_method": {"known_error": "We have no test on crystals of molecules or on bands as narrow as its holes', whose masses depend strongly on the functional, and whose real carriers often hop as small polarons."}}, "run_times": {"this_property": ["r²SCAN+rVV10 single point with band energies, 5 runs (4 atoms, 192 k-points): from 5 s (bands at 267 k-points) to 7 s (bands at 292 k-points) on 4 vCPUs, summing to 27 s.", "BoltzTraP2, band interpolation and Boltzmann transport (4 atoms, 5 bands, 723 irreducible k-points): 32 s on 4 vCPUs (Intel Xeon).", "Together these used 3.9 vCPU-minutes."]}}